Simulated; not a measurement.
{"material": "amorphous SiO₂/largely crystalline HfO₂ with an oxide layer of 75% Pb and 25% Cs", "family": "dipole layers between amorphous silica and largely crystalline hafnia", "design": {"dopant": "Cs", "codopant": "Pb", "share": 75}, "added_cations_1e14_per_cm2": {"Cs": 1.81, "Pb": 5.44}, "method": "Learned potentials made this structure. NEP89 quenched the two films, and PET-MAD relaxed them, and then, with every mass set to 25 u, melted the middle of the stack at 5000 K, held it at 3200 K for 4.5 ps, cooled it to 1400 K in 9 ps and then to 100 K, and relaxed it. r²SCAN at 500 eV (PAW, Γ point, dipole correction) then relaxed it for up to 12 steps, towards 0.12 eV/Å. Atoms tagged 0 stayed where the potentials put them, and those tagged 2 moved as one body. The undoped stacks' and crystalline oxides' values were calculated beforehand in the DFT code, with the same PAW files. A threshold shift is the vacuum step of a blank, which is the same stack with a layer of HfO₂, less this stack's.", "check_against_measurements": "This method missed its check: for six elements, differences between mean shifts were 0.32 V off, where 0.25 was allowed and predicting no change gives 0.44. That supports a large change's direction, and not its size. The other quantities are unchecked. No measured shift was compared for Cs. No measured shift was compared for Pb.", "limits": "There is no silicon channel, gate metal or fixed charge, and the layer was put at the interface by hand. The potentials have no explicit long-range electrostatics. PET-MAD's energies favour large dipoles more than r²SCAN's do, so it probably exaggerates differences between layers. The slab's free faces can set its gap. The melt's height is fixed by an assumed volume for each oxide, which the added thickness mostly repeats.", "note": "This is one small glass. Its step scatters from glass to glass by 0.6 to 1.2 V, depending on the layer, so only the mean of many is a prediction. A state's shares are as the DFT code divides it among the atoms, and another division would give other shares.", "zero_of_the_shifts": "The blank only adds HfO₂ to HfO₂, which should shift nothing, yet its vacuum step lies 0.26 ± 0.05 V from that of the stack with no layer, for an unknown cause. So the zero of these shifts is unsure by about that much, and those from the blank were mostly more negative than the measured ones.", "threshold_shift_of_all_cells_V": {"mean": -1.32, "standard_error": 0.08, "cells": 127, "mean_from_the_stack_with_no_layer": -1.052}, "r2SCAN": {"vacuum_step_hafnia_less_silica_eV": 0.52, "slab_gap_eV": 3.19, "highest_filled_state_shares": {"Si": 0.0, "O": 0.76, "Hf": 0.05, "Pb": 0.19, "Cs": 0.0}, "lowest_empty_state_shares": {"Si": 0.01, "O": 0.39, "Hf": 0.04, "Pb": 0.5, "Cs": 0.06}, "threshold_shift_V": -1.916, "largest_force_left_eV_per_angstrom": 0.571, "dopants": {"Cs": {"effective_coordination_number": 5.48, "oxygen_bond_angstrom": 3.157, "share_of_its_oxygens_on_Si": 0.73, "share_of_its_oxygens_on_Hf": 0.55}, "Pb": {"effective_coordination_number": 4.36, "oxygen_bond_angstrom": 2.423, "share_of_its_oxygens_on_Si": 0.43, "share_of_its_oxygens_on_Hf": 0.67}}, "Si_O_Si_bridges": 42, "oxygens_on_one_Si": 11, "O_O_bonds": 0}, "structure_from_the_learned_potentials": {"cell_angstrom": [10.5, 10.5, 30.0], "elements": "Si O O Si O O O O O O O O O O Si O O O O Si O Si O Si O O O Si O O Si O Si Si O O O O O Si O O Si Si Si Si Si O O O O O O Si Si O O O Si Si Si Si O O O O O O Si Si O O O O Hf O O Hf Hf O O Hf O O O O O Hf Hf O O Hf Hf O O Hf O O O O O Hf O O O Hf Hf Hf O O Hf O O O Hf O O O O O O O O Hf O Hf Hf Hf Hf O O O O O O O O Hf Hf Hf Hf O O O Pb O O Pb O Cs O O Pb Pb O O Cs Pb Pb", "tags": "100111110011010010000000101011011001100100010100000110010011110011111001221221222221111112221121211121212221121212221122112211212111221212221111111111111111111", "positions_angstrom": [[5.197, 5.159, 9.971], [6.033, 1.217, 6.444], [3.886, 8.082, 8.76], [2.886, 4.513, 11.742], [1.319, 0.48, 11.511], [5.428, 6.575, 10.722], [10.346, 1.138, 9.418], [8.294, 5.167, 11.692], [4.447, 2.524, 8.17], [1.002, 2.716, 5.407], [2.014, 3.216, 12.012], [6.308, 4.091, 10.348], [8.086, 0.843, 8.13], [1.472, 7.762, 9.883], [3.244, 1.565, 8.7], [6.092, 9.52, 7.976], [1.925, 5.959, 11.732], [9.304, 9.105, 8.179], [6.905, 5.936, 6.172], [1.547, 9.244, 6.011], [5.449, 5.414, 8.423], [9.769, 4.477, 8.64], [0.288, 3.91, 7.539], [2.596, 6.413, 6.134], [8.699, 3.33, 14.17], [10.462, 9.365, 5.732], [9.137, 10.084, 10.643], [6.982, 0.121, 7.146], [5.122, 6.941, 17.126], [3.963, 7.81, 12.473], [2.14, 1.703, 6.022], [10.112, 7.198, 11.649], [5.811, 8.398, 17.232], [4.805, 9.402, 8.947], [7.857, 9.764, 6.078], [8.84, 3.56, 9.618], [3.467, 1.163, 12.936], [8.753, 5.523, 7.949], [1.642, 5.239, 5.536], [2.546, 1.581, 11.776], [5.622, 3.816, 6.271], [9.032, 7.354, 6.115], [8.516, 5.862, 6.386], [8.45, 2.098, 13.167], [4.952, 2.414, 6.62], [10.311, 0.771, 11.05], [9.152, 8.893, 6.543], [4.192, 6.049, 6.114], [2.104, 0.169, 5.47], [2.278, 7.878, 5.429], [9.487, 4.816, 5.524], [3.035, 1.847, 10.234], [7.862, 0.8, 13.923], [5.515, 5.344, 6.787], [2.284, 7.912, 8.511], [5.242, 9.244, 10.512], [2.138, 6.531, 7.689], [2.01, 1.713, 7.658], [9.195, 0.033, 9.017], [2.999, 6.663, 13.103], [0.713, 6.579, 10.687], [7.802, 3.841, 10.9], [3.814, 0.082, 8.538], [1.738, 9.137, 7.614], [0.197, 5.396, 9.702], [9.799, 1.633, 12.302], [3.728, 4.591, 10.371], [2.176, 6.997, 14.371], [5.322, 7.986, 11.565], [0.465, 4.179, 5.949], [3.65, 2.209, 5.672], [6.732, 8.082, 12.332], [7.304, 10.081, 24.527], [2.056, 3.07, 24.544], [7.602, 8.316, 20.456], [2.057, 10.074, 24.532], [4.5, 6.567, 24.593], [2.389, 8.308, 20.502], [5.929, 3.07, 23.052], [9.744, 3.074, 24.59], [7.304, 3.077, 24.52], [0.684, 10.075, 23.06], [9.746, 6.577, 24.584], [1.206, 5.186, 18.782], [8.985, 8.296, 18.633], [8.752, 9.994, 20.724], [3.765, 4.762, 18.847], [4.936, 3.082, 19.407], [4.911, 6.465, 19.252], [2.056, 6.577, 24.542], [4.5, 3.065, 24.588], [0.686, 3.076, 23.069], [2.303, 4.799, 20.45], [8.923, 5.106, 18.791], [10.069, 4.825, 22.774], [4.821, 10.216, 19.243], [2.093, 8.322, 22.58], [0.914, 10.063, 20.973], [6.172, 10.05, 20.851], [6.229, 4.75, 18.979], [7.341, 8.324, 22.575], [10.219, 6.586, 19.221], [10.067, 8.326, 22.768], [6.217, 3.054, 20.96], [2.096, 4.827, 22.587], [8.599, 8.325, 24.157], [3.348, 1.317, 24.165], [7.629, 1.272, 20.372], [6.195, 6.626, 20.859], [7.342, 4.832, 22.571], [2.244, 1.366, 20.42], [4.499, 10.067, 24.591], [0.935, 6.562, 20.94], [9.746, 10.075, 24.583], [8.596, 1.325, 24.154], [7.339, 1.326, 22.569], [6.199, 1.401, 18.941], [8.738, 6.666, 20.717], [10.068, 1.328, 22.77], [4.813, 1.318, 22.769], [3.399, 10.143, 20.699], [3.726, 5.165, 13.004], [4.818, 4.821, 22.778], [3.348, 8.317, 24.166], [3.496, 3.092, 20.79], [9.056, 7.933, 16.443], [8.596, 4.825, 24.157], [10.25, 10.0, 19.292], [5.93, 10.071, 23.058], [0.979, 3.098, 20.799], [8.671, 3.001, 20.37], [3.463, 6.494, 20.718], [2.092, 1.33, 22.581], [4.816, 8.319, 22.775], [0.004, 6.718, 17.023], [7.306, 6.576, 24.536], [6.335, 8.357, 18.828], [0.687, 6.576, 23.066], [5.935, 6.571, 23.063], [3.351, 4.818, 24.171], [7.68, 4.816, 20.385], [9.607, 9.697, 15.902], [4.984, 9.785, 17.18], [3.832, 8.296, 19.062], [10.177, 3.072, 18.624], [1.047, 8.344, 18.977], [8.741, 6.992, 14.693], [9.813, 5.308, 13.627], [1.044, 0.972, 18.836], [6.267, 4.991, 15.223], [8.822, 0.853, 18.609], [7.104, 8.605, 16.288], [2.181, 6.452, 16.953], [8.662, 9.164, 13.412], [3.713, 1.437, 18.887], [7.563, 2.583, 11.867], [2.574, 0.111, 15.473], [7.783, 0.595, 16.46], [8.108, 7.172, 10.57]]}, "structure_after_r2SCAN": {"cell_angstrom": [10.5, 10.5, 30.0], "elements": "Si O O Si O O O O O O O O O O Si O O O O Si O Si O Si O O O Si O O Si O Si Si O O O O O Si O O Si Si Si Si Si O O O O O O Si Si O O O Si Si Si Si O O O O O O Si Si O O O O Hf O O Hf Hf O O Hf O O O O O Hf Hf O O Hf Hf O O Hf O O O O O Hf O O O Hf Hf Hf O O Hf O O O Hf O O O O O O O O Hf O Hf Hf Hf Hf O O O O O O O O Hf Hf Hf Hf O O O Pb O O Pb O Cs O O Pb Pb O O Cs Pb Pb", "tags": "100111110011010010000000101011011001100100010100000110010011110011111001221221222221111112221121211121212221121212221122112211212111221212221111111111111111111", "positions_angstrom": [[5.168, 5.167, 9.972], [6.033, 1.217, 6.444], [3.886, 8.082, 8.76], [2.8, 4.556, 11.669], [1.323, 0.49, 11.588], [5.36, 6.579, 10.739], [10.354, 1.097, 9.464], [8.375, 4.858, 11.599], [4.447, 2.524, 8.17], [1.002, 2.716, 5.407], [1.887, 3.275, 11.895], [6.247, 4.07, 10.364], [8.086, 0.843, 8.13], [1.416, 7.783, 9.843], [3.244, 1.565, 8.7], [6.092, 9.52, 7.976], [1.894, 6.004, 11.627], [9.304, 9.105, 8.179], [6.905, 5.936, 6.172], [1.547, 9.244, 6.011], [5.449, 5.414, 8.423], [9.769, 4.477, 8.64], [0.288, 3.91, 7.539], [2.596, 6.413, 6.134], [8.219, 3.086, 13.93], [10.462, 9.365, 5.732], [9.128, 10.012, 10.631], [6.982, 0.121, 7.146], [3.871, 5.549, 16.308], [3.904, 7.847, 12.443], [2.14, 1.703, 6.022], [10.076, 7.201, 11.598], [4.652, 6.958, 16.392], [4.805, 9.402, 8.947], [7.857, 9.764, 6.078], [8.79, 3.474, 9.447], [3.458, 1.415, 12.966], [8.753, 5.523, 7.949], [1.642, 5.239, 5.536], [2.497, 1.67, 11.779], [5.622, 3.816, 6.271], [9.032, 7.354, 6.115], [8.516, 5.862, 6.386], [8.18, 1.809, 12.964], [4.952, 2.414, 6.62], [10.297, 0.674, 11.088], [9.152, 8.893, 6.543], [4.192, 6.049, 6.114], [2.104, 0.169, 5.47], [2.278, 7.878, 5.429], [9.487, 4.816, 5.524], [3.0, 1.832, 10.23], [7.573, 0.513, 13.672], [5.515, 5.344, 6.787], [2.284, 7.912, 8.511], [5.206, 9.272, 10.511], [2.138, 6.531, 7.689], [2.01, 1.713, 7.658], [9.184, 0.015, 9.033], [2.892, 6.722, 13.036], [0.657, 6.595, 10.639], [7.763, 3.641, 10.742], [3.814, 0.082, 8.538], [1.738, 9.137, 7.614], [0.19, 5.354, 9.699], [9.711, 1.454, 12.372], [3.688, 4.586, 10.327], [1.937, 7.137, 14.175], [5.287, 8.015, 11.569], [0.465, 4.179, 5.949], [3.65, 2.209, 5.672], [6.686, 8.148, 12.316], [6.071, 8.741, 23.644], [0.823, 1.73, 23.661], [6.44, 6.982, 19.608], [0.824, 8.735, 23.649], [3.267, 5.227, 23.71], [1.138, 6.99, 19.634], [4.696, 1.73, 22.17], [8.511, 1.734, 23.707], [6.071, 1.738, 23.638], [-0.549, 8.736, 22.178], [8.512, 5.238, 23.701], [-0.035, 3.848, 17.937], [7.772, 6.958, 17.867], [7.546, 8.701, 19.814], [2.54, 3.404, 18.001], [3.684, 1.74, 18.547], [3.704, 5.092, 18.418], [0.823, 5.238, 23.66], [3.267, 1.725, 23.705], [-0.547, 1.737, 22.186], [1.073, 3.462, 19.577], [7.668, 3.779, 17.898], [8.836, 3.485, 21.892], [3.624, 8.841, 18.394], [0.859, 6.983, 21.698], [-0.318, 8.693, 20.034], [4.958, 8.735, 19.957], [5.002, 3.389, 18.122], [6.108, 6.985, 21.693], [8.976, 5.216, 18.338], [8.834, 6.986, 21.886], [4.989, 1.682, 20.075], [0.862, 3.488, 21.705], [7.366, 6.986, 23.275], [2.115, -0.022, 23.283], [6.411, -0.024, 19.537], [4.987, 5.272, 19.994], [6.109, 3.493, 21.689], [1.016, 0.015, 19.545], [3.266, 8.728, 23.708], [-0.292, 5.274, 20.047], [8.512, 8.736, 23.701], [7.362, -0.015, 23.272], [6.106, -0.014, 21.686], [5.008, 0.092, 17.999], [7.533, 5.298, 19.878], [8.835, -0.011, 21.888], [3.58, -0.021, 21.886], [2.193, 8.789, 19.829], [3.589, 5.2, 12.967], [3.585, 3.482, 21.895], [2.115, 6.977, 23.283], [2.264, 1.731, 19.922], [7.929, 6.794, 15.673], [7.363, 3.485, 23.275], [9.016, 8.714, 18.301], [4.697, 8.731, 22.175], [-0.24, 1.758, 19.912], [7.467, 1.69, 19.517], [2.235, 5.181, 19.83], [0.859, -0.01, 21.698], [3.583, 6.979, 21.892], [-1.255, 5.4, 16.146], [6.073, 5.237, 23.654], [5.124, 6.959, 17.993], [-0.546, 5.236, 22.183], [4.702, 5.232, 22.18], [2.118, 3.479, 23.288], [6.461, 3.48, 19.525], [8.566, 8.644, 15.744], [3.996, 8.453, 16.311], [2.575, 6.967, 18.131], [9.01, 1.816, 17.723], [-0.124, 7.015, 17.996], [8.401, 6.584, 13.763], [9.653, 4.76, 13.562], [-0.171, -0.316, 17.949], [5.289, 3.385, 14.787], [7.541, -0.395, 17.765], [5.943, 6.934, 15.417], [1.094, 5.675, 16.299], [8.745, 8.992, 13.388], [2.515, 0.062, 18.008], [7.524, 2.229, 11.495], [1.901, -0.457, 14.877], [6.288, -0.57, 15.979], [8.041, 6.969, 10.728]]}, "run_times": ["melt and quench of 2 cells with the learned potential PET-MAD, 64 runs (159 atoms): 3,173 to 6,071 s each on 4 vCPUs (AMD EPYC).", "r²SCAN relaxation, 127 runs (159 atoms): 117 to 1,198 s each on 16 vCPUs (AMD EPYC, Intel Xeon).", "HSE06 single point, 4 runs (159 atoms): 474 to 796 s each on 16 vCPUs (AMD EPYC, Intel Xeon)."]}